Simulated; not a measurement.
{"formula": "LaScIr2Ga2", "space_group": "P-3m1", "property": "Mössbauer parameters", "of": {"nucleus": "193Ir"}, "method": {"name": "r²SCAN", "program": "dft", "known_error": "These runs use's own PAW data, which differ from the ground state's."}, "notes": ["Spin–orbit coupling is left out, which can move the gradients at and beside Ir. In our tests it moved some heavy elements' by next to nothing, and Bi's in Bi₂Se₃ by over half."], "caution": "The crystal's structure or ground state is in some doubt; see the notes after the results.", "structure": {"cell": {"a": 4.366, "c": 7.113}, "sites": [["La", "1a", 0, 0, 0], ["Sc", "1b", 0, 0, 0.5], ["Ir", "2d", "1/3", "2/3", 0.2995], ["Ga", "2d", "1/3", "2/3", 0.6942]], "relaxed_in": "r²SCAN", "starting_structure": "a calculated one from the Alexandria database"}, "values": {"sites": {"Ir": {"isomer_shift_mm_per_s": 1.1, "quadrupole_splitting_mm_per_s": 4.6, "Vzz_1e21_V_per_m2": 29.8, "asymmetry": 0, "Vzz_axis": "along c (towards a neighbouring Ga)"}}}, "ground_state": {"method": "r²SCAN", "program": "dft", "energy_above_hull_meV_per_atom": 48, "magnetic_order": "none"}, "notes_on_the_results": {"notes": ["The parameters are for atoms at rest. Velocities are for the γ ray of 73 keV. The splitting has the sign of eQVzz, for the ground level's tabulated quadrupole moment Q of +751 mb (Stone, IAEA, INDC(NDS)-0833, 2021).", "By Löwdin's projections in the DFT code, Ir's d orbitals hold 8.14 electrons, and dxy + dx²−y² − (dxz + dyz)/2 − dz² is −0.06, with z along the axis of Vzz. These counts move charge from anions to cations, so they compare only between sites with like neighbours, and to about 0.03 electron. A positive imbalance makes Vzz more positive, but uneven p orbitals, which aren't counted, often outweigh it.", "The isomer shift is against Ir metal, from the density at the nucleus by a straight line that is fitted to the measured shifts of 7 sites. So few sites make the known error itself unsure, and five of them are complex ions, which we calculated in salts of our own choice.", "The remaining notes are on the crystal's structure and ground state.", "Started from a learned potential's guess instead, DFT relaxes the crystal into another form, with space group P-3m1 and 19.64 Å³ per atom, which is 5 meV per atom lower."]}, "run_times": {"this_property": ["r²SCAN single point with electric field gradients (6 atoms, 3,600 k-points): 67 s on 4 vCPUs (Intel Xeon).", "r²SCAN single point with electric field gradients on a coarser k-mesh as a check (6 atoms, 1,944 k-points): 25 s on 4 vCPUs (Intel Xeon).", "r²SCAN single point (6 atoms, 847 k-points): 21 s on 4 vCPUs (AMD EPYC).", "Together these used 7.5 vCPU-minutes."]}}